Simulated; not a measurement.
{"formula": "CaMg5Bi4", "space_group": "P-3m1", "property": "refractive index and optical absorption", "method": {"name": "r²SCAN+rVV10 by independent particles, moved to HSE06's gap, without excitons, local fields, phonons or spin–orbit coupling", "program": "dft", "known_error": "In our test on PbTe, whose gap spin–orbit coupling nearly closes, this method falsely made it a solar cell of 28% efficiency."}, "notes": ["If p, d or f levels of Bi form a band edge, spin–orbit coupling mixes them, which can shrink the spread between polarisations.", "The onsets share the error of HSE06's gap. In our tests on 56 compounds of Tl, Pb or Bi, HSE06 without spin–orbit coupling missed the measured gap by 0.5 eV on average, and was usually too wide.", "The remaining notes are on the crystal's structure and ground state.", "Without spin–orbit coupling, the gap in r²SCAN+rVV10 of a compound of Pb, Bi or Po can be far wider than the real one, as it is in PbTe and Bi₂Te₃.", "With spin–orbit coupling a gap in r²SCAN+rVV10 is usually too narrow, so it needn't be nearer the real one than the gap without."], "caution": "Some of these results are doubtful; see the notes after them.", "structure": {"cell": {"a": 4.69, "c": 15.036}, "sites": [["Ca", "1a", 0, 0, 0], ["Mg", "1b", 0, 0, 0.5], ["Mg", "2d", "1/3", "2/3", 0.1919], ["Mg", "2d", "1/3", "2/3", 0.6795], ["Bi", "2d", "1/3", "2/3", 0.3911], ["Bi", "2d", "1/3", "2/3", 0.8766]], "relaxed_in": "r²SCAN+rVV10", "starting_structure": "a calculated one, made by putting other elements into a structure from the Materials Project or the Crystallography Open Database and relaxing it with the learned potential PET-OMat"}, "values": {"refractive_index_at_long_wavelengths": 3.62, "electronic_permittivity": 13.1, "refractive_index_at_589_nm": 4.49, "refractive_index_at_589_nm_by_polarisation": {"across c": 4.44, "along c": 4.57}, "birefringence_at_long_wavelengths": 0.179, "birefringence_at_589_nm": 0.13, "abbe_number": null, "onset_of_direct_absorption_at_1_per_μm_eV": 0.96, "onset_above_band_gap_eV": 0.44, "onset_of_direct_absorption_at_10_per_μm_eV": 1.86, "direct_absorption_at_589_nm_per_μm": 18, "efficiency_of_an_ideal_solar_cell_0.5_μm_thick_by_direct_absorption_percent": 11.8}, "ground_state": {"method": "r²SCAN+rVV10", "program": "dft", "energy_above_hull_meV_per_atom": 1, "magnetic_order": "none"}, "notes_on_the_results": {"notes": ["Spin–orbit coupling takes much of HSE06's gap, so this spectrum, which lacks it, may be far from the real one.", "Every transition is moved down by 0.05 eV, which makes the least direct gap 0.68 eV, as in HSE06. The band gap in HSE06 is 0.52 eV, and without phonons nothing is absorbed between the two.", "The transition across r²SCAN+rVV10's least direct gap, at Γ, is allowed: its Kane energy 2|p|²/m is 5.17 eV, as a mean over polarisations (0.00 across c and 16 along c).", "Some polarisation reaches 1 per μm at 0.80 eV, and at 1.04 eV all of them do, a spread of 0.24 eV. By axis, it is first reached at 1.04 eV across c and 0.80 eV along c.", "Up to 8 eV, the mean ε₂, smoothed, has a peak of 31 at 3.0 eV.", "Light of 589 nm lies above the direct gap, so the index there is the real part of a complex one, which we haven't tested and which can change fast with the wavelength. The mean index rises by 0.3879 from 656 to 486 nm, for an Abbe number of 9.0, which doesn't count, since the crystal absorbs at or near those wavelengths.", "Sunlight (AM1.5G) offers 66.0 mA/cm² above the band gap of 0.52 eV, of which a film 500 nm thick on a mirror, with no reflection at its front, absorbs 49.7 by direct transitions. With only the radiative loss of a perfect absorber with that gap, a film's efficiency would be 11.8%.", "Spin–orbit coupling, which is left out, leaves little or no band gap, and may move the onsets too. A solar cell's efficiency could be far from this one."]}, "run_times": {"this_property": ["HSE06 single point with band energies (10 atoms, 72 k-points, bands at 1 k-point): 31 s on 16 vCPUs (AMD EPYC).", "r²SCAN+rVV10 single point with independent-particle optics, 2 runs (10 atoms, 144 k-points): 27 s (1 k-point for the optics, 22 empty bands) and 3.4 min (56 empty bands) on 4 vCPUs (AMD EPYC).", "Together these used 24 vCPU-minutes."]}}